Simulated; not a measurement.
{"formula": "BaHgSe2", "space_group": "Pmc2_1", "property": "Bader charges", "method": {"name": "r²SCAN+rVV10, with Bader's analysis of the density", "program": "our DFT code", "known_error": "In our tests on over 100 crystals, our DFT code's and VASP's mean charges of an element differed by 0.01 e in the median, and by about 0.3 e at most, in perchlorates, where our DFT code's match a calculation with all the electrons."}, "notes": ["Sites are numbered by element in the order of the structure's list, and are given only where an element's atoms differ by 0.05 e or more.", "A Bader charge is not an oxidation state: in a salt it's usually smaller, and in an alloy it also counts how the atoms share the space.", "Our own script averages the atoms' charges, and gives any maximum of the density on a bond between two like atoms of a non-metal or metalloid to those atoms.", "The values leave out spin–orbit coupling.", "The remaining notes are on the crystal's structure and ground state.", "Without spin–orbit coupling, a narrow gap in r²SCAN+rVV10 of a compound of Sb, Te, Hg or Tl can be too wide as well as too narrow."], "values": {"mean_charges_e": {"Ba": 1.47, "Hg": 0.34, "Se": -0.9}, "charges_of_unlike_sites_e": {"Se1": -0.76, "Se2": -0.99, "Se3": -0.93, "Se4": -0.93}, "mean_basin_volumes_Å3": {"Ba": 27.8, "Hg": 27.7, "Se": 34.3}}, "structure": {"cell": {"a": 4.374, "b": 14.906, "c": 7.608}, "sites": [["Ba", "2a", 0, 0.1012, 0], ["Ba", "2a", 0, 0.3916, 0.3201], ["Hg", "2b", 0.5, 0.1433, 0.5066], ["Hg", "2b", 0.5, 0.3515, 0.8395], ["Se", "2a", 0, 0.2263, 0.621], ["Se", "2b", 0.5, 0.0164, 0.2755], ["Se", "2b", 0.5, 0.2603, 0.1116], ["Se", "2b", 0.5, 0.4701, 0.6113]], "relaxed_in": "r²SCAN+rVV10", "starting_structure": "a measured one from the Crystallography Open Database"}, "ground_state": {"method": "r²SCAN+rVV10", "program": "our DFT code", "energy_above_hull_meV_per_atom": 0, "magnetic_order": "none"}, "run_times": {"this_property": ["Our DFT code, r²SCAN+rVV10 single point with Bader charges (16 atoms, 80 k-points): 25 s on 16 vCPUs (AMD EPYC)."]}}